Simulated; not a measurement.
{"formula": "BaGeS3", "space_group": "P2_1/c", "property": "band gap", "method": {"name": "HSE06, without phonons or spin–orbit coupling, but for the values that name the coupling", "program": "dft", "known_error": "In our tests on 150 semiconductors to which it gave 1 to 4 eV, HSE06 missed the measured gap by 0.3 eV on average, and was up to about 1 eV too narrow in ionic ones."}, "notes": ["HSE06's band edges were sought on its k-mesh, at points where the ground state's bands lie at or near their edges, and where its own levels pointed to a narrower gap. So a place that symmetry doesn't fix is usually taken from those bands, and is only rough.", "Coordinates of k are in the reciprocal axes of the conventional cell."], "values": {"band_gap_eV": 3.46, "gap_type": "indirect", "valence_top_at": "near k = (0, 0.48, 0)", "conduction_bottom_at": "near k = (0.17, 0.17, −0.37)", "least_direct_gap_eV": 3.62, "least_direct_gap_at": "Γ", "band_gap_with_spin_orbit_eV": 3.46}, "structure": {"cell": {"a": 15.248, "b": 5.764, "c": 13.397, "beta": 115.77}, "sites": [["Ba", "4e", 0.1365, 0.241, 0.106], ["Ba", "4e", 0.363, 0.7472, 0.4696], ["Ge", "4e", 0.0751, 0.6547, 0.3064], ["Ge", "4e", 0.4253, 0.1572, 0.7328], ["S", "4e", 0.0773, 0.2413, 0.8154], ["S", "4e", 0.1026, 0.7495, 0.4746], ["S", "4e", 0.1793, 0.7389, 0.2418], ["S", "4e", 0.3219, 0.2436, 0.5651], ["S", "4e", 0.3984, 0.2503, 0.8744], ["S", "4e", 0.4222, 0.7388, 0.2378]], "relaxed_in": "r²SCAN+rVV10", "starting_structure": "a calculated one from the Materials Project"}, "ground_state": {"method": "r²SCAN+rVV10", "program": "dft", "energy_above_hull_meV_per_atom": 0, "band_gap_eV": 2.73, "magnetic_order": "none"}, "notes_on_the_results": {"notes": ["Spin–orbit coupling doesn't change the gap in r²SCAN on this structure, and so is taken not to change HSE06's."]}, "run_times": {"this_property": ["HSE06 single point with band energies (40 atoms, 9 k-points, bands at 11 k-points): 2.0 min on 32 vCPUs (AMD EPYC).", "r²SCAN single point, 2 runs (40 atoms): 15 s (12 k-points) and 18 s (40 k-points) on 16 vCPUs (AMD EPYC).", "r²SCAN single point with band energies, 4 runs (40 atoms, 12 k-points): from 25 s (bands at 21 k-points) to 75 s (bands at 78 k-points) on 16 vCPUs (AMD EPYC), summing to 3.9 min.", "r²SCAN+SOC single point with band energies (40 atoms, 12 k-points, with a search for the band edges over many further k-points): 86 s on 16 vCPUs (AMD EPYC).", "Together these used 2.6 vCPU-hours.", "Of these, the runs added for a study of the band edges with spin–orbit coupling (methods run: r²SCAN, r²SCAN+SOC) used 95 vCPU-minutes.", "A calculation may also rest on runs that weren't added for it."]}}